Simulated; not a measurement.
{"formula": "Ti4GaSbN2", "space_group": "P-6m2", "property": "magnetic ground state among collinear orders", "method": {"name": "r²SCAN", "program": "dft", "known_error": "On metals with no moment on V to Ni or in an f shell in our tests, it told rightly whether a magnet has a net moment or is an antiferromagnet in 4 of 7, gave moments to 7 of 18 that have no magnetic order, and made weak magnets' moments several times too large. Its competing phases and elements may have used any of our builds. Put on one zero, their energies agreed within 0.13 meV per atom in nine of ten, but about one magnetic run in fifty ended in another state."}, "notes": ["The moments are spins alone, and a site's is that within a sphere whose radius is about 0.4 of its atom's shortest bond.", "A label such as Ti1 counts that element's sites, in the structure's order.", "The values with spin–orbit coupling rest on a further run, with no atom moved and the spins started along c. All the others leave it out.", "The polarisation is averaged over about 0.1 eV."], "caution": "Some of these results are doubtful; see the notes after them.", "structure": {"cell": {"a": 3.13, "c": 12.969}, "sites": [["Ti", "2g", 0, 0, 0.331], ["Ti", "2h", "1/3", "2/3", 0.1646], ["Ga", "1a", 0, 0, 0], ["Sb", "1d", "1/3", "2/3", 0.5], ["N", "2i", "2/3", "1/3", 0.2468]], "relaxed_in": "r²SCAN", "starting_structure": "a calculated one from the Open Quantum Materials Database"}, "values": {"magnetic_order": "ferromagnetic", "kind_of_order_is_decided_in_this_method": false, "net_moment_μB_per_formula_unit": 0.46, "magnetisation_T": 0.049, "site_moments_μB": {"Ti1": 0.11, "Ti2": 0.05}, "spin_polarisation_at_fermi_level_percent": 6, "with_spin_orbit": {"sizes_of_spin_moments_μB": {"Ti": 0.12}, "net_spin_moment_μB_per_formula_unit": 0.71}, "without_it_on_the_same_k_points": {"sizes_of_spin_moments_μB": {"Ti": 0.12}, "net_spin_moment_μB_per_formula_unit": 0.73}}, "ground_state": {"method": "r²SCAN", "program": "dft", "energy_above_hull_meV_per_atom": 118}, "notes_on_the_results": {"notes": ["The magnetic order is undecided, since the lowest states are too close to rank with confidence. One of them has no moments, and the values are for another. DFT often gives a metal weak moments that the real one lacks, so this one's may not be real.", "No state is clearly lower than this one, of those found from seven collinear starts. With the two compared states relaxed and with the full k-points, the best other state, which has no moments, lies 0.7 meV per magnetic atom higher. One rougher run, whose opposed spins are slight within the atomic spheres, ended 0.9 meV per magnetic atom below parallel spins, and isn't counted among the other states. The atoms that count as magnetic here are half of the Ti.", "Its states at the Fermi level have no value with spin–orbit coupling, since the ground state and the further runs with it and without it don't all have the same net moment, which may or may not be the coupling's doing."]}}